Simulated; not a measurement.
{"formula": "HfTi4Al", "space_group": "Cmmm", "property": "magnetocrystalline anisotropy and orbital moments", "method": {"name": "r²SCAN with spin–orbit coupling, in the projected form, by second variation, summed by tetrahedra", "program": "dft", "known_error": "On 20 ferromagnetic metals in our tests, given their measured structures and orders, it had the measured easy direction for 16 and the anisotropy constant within a factor of two for 10, but another order can reverse its sign. r²SCAN has no unique form for spins that can tilt. On 60 random magnets with small cells, in the DFT code but with smearing, older PAW data and coarser k-meshes, the spin–orbit part in its multicollinear form, which we trust less, differed from the projected form's by a median of 21%, and had the other sign for 6. In the projected form, second variation came within 10% of self-consistent runs for 56 of the 58 of those that had both."}, "notes": ["With so heavy an element, second variation can be a third off a self-consistent result.", "The anisotropy is for 0 K, and includes the dipolar energy. We haven't tested the orbital moments against measurements."], "caution": "The crystal's structure or ground state is in some doubt; see the notes after the results.", "values": {"anisotropy_constant_MJ_per_m3": 0.31, "anisotropy_energy_meV_per_magnetic_atom": 0.1, "easy_axis": "a", "hard_axis": "c", "direction_is_clear_of_the_k_point_error": true, "orbital_moments_μB": {"spins along a": {"Ti1": -0.001, "Ti2": -0.021}, "spins along b": {"Ti1": -0.005, "Ti2": -0.011}}}, "structure": {"cell": {"a": 4.161, "b": 12.388, "c": 4.125}, "sites": [["Hf", "2a", 0, 0, 0], ["Ti", "4i", 0, 0.3297, 0], ["Ti", "4j", 0, 0.1676, 0.5], ["Al", "2c", 0.5, 0, 0.5]], "relaxed_in": "r²SCAN", "starting_structure": "a calculated one from the Alexandria database"}, "ground_state": {"method": "r²SCAN", "program": "dft", "energy_above_hull_meV_per_atom": 68, "magnetic_order": "antiferromagnetic", "kind_of_order_is_decided_in_this_method": false}, "notes_on_the_results": {"notes": ["In the calculated order, spins are opposed in all of the Ti2–Ti2 pairs at 2.92 Å and in none at 4.12 Å. An element's sites are numbered as they come in the structure. The real crystal's pattern can be another.", "Spin–orbit coupling is added to the collinear state by second variation. In r²SCAN the spin moments within atomic spheres are Ti1 ±0.19, Ti2 ±0.43 μB.", "The easiest direction is a. Spins along b cost 0.104 meV per magnetic atom more, and along c, the hardest, 0.127. The barrier between the first two is K = 0.314 MJ/m³, to within about 0.050 from the k-points and how they are summed.", "In meV per magnetic atom, the energy along b less that along a is made of +0.094 from spin–orbit coupling in second variation with smearing, +0.012 from removing the smearing and −0.002 from the dipolar fields between the atoms (without a sample's shape). Half the change in each element's spin–orbit energy is Hf +0.106, Ti −0.014, Al +0.000. That splits what two elements cause together equally between them, and would add up to the first part if second order were exact.", "Orbital moments are means over a site's atoms, projected on orthogonalised (Löwdin) atomic orbitals, in second variation, and positive where parallel to the atom's spin.", "The dipolar part is summed over the spin density of the run without spin–orbit coupling. It leaves out each atom's field on itself, taking an atom to be all the points that lie nearest to it.", "In its projected form, r²SCAN sees the spin density only along the direction that is being tested, so a tilt of the spins away from that direction has no exchange field.", "The finest k-mesh has 8,748 points. The directions' energies are summed on it by tetrahedra, which have no smearing but converge more slowly with the k-mesh. The density, the spin and orbital moments and the elements' shares have a Gaussian smearing of 0.1 eV. The PAW data and the cutoff, of 396 eV, are the defaults of the DFT code.", "The remaining notes are on the crystal's structure and ground state.", "The magnetic order is undecided, since the lowest states are too close to rank with confidence. DFT often gives a metal weak moments that the real one lacks, so this one's may not be real."]}, "run_times": {"this_property": ["r²SCAN single point (6 atoms, 324 k-points, spin-polarised): 81 s on 4 vCPUs (Intel Xeon).", "NumPy and SciPy, dipolar sum over the spin density: 6 s on 4 vCPUs (Intel Xeon).", "r²SCAN single point with force-theorem magnetic anisotropy, continued from the converged state, 2 runs (6 atoms, 324 k-points, spin-polarised): 6.4 min (2,592-point k-mesh for the non-self-consistent bands) and 11 min (8,748-point k-mesh for the non-self-consistent bands) on 4 vCPUs (Intel Xeon).", "Together these used 77 vCPU-minutes."]}}